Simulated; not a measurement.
{"material": "VIr₃ on GaAs(110)", "family": "metallic compounds on III–V and II–VI semiconductors", "design": {"semiconductor": "GaAs", "face": "(110)", "contact": "VIr3"}, "name": "VIr₃ on GaAs(110)", "semiconductor": "GaAs", "semiconductor_face": "(110)", "contact": "VIr3", "contact_structure": "relaxed from COD 1538096", "contact_space_group": "Pm-3m", "spin": "none, so any magnetic order is left out", "terminating_element": null, "segregated_element": null, "method": "Periodic cells of alternating semiconductor and contact, each with two interfaces and its own orientation of the contact, which takes the strain. The learned potential PET-MAD chose each cell's endings and arrangement. Our DFT code then relaxed all but the semiconductor's middle in r²SCAN (PAW, 480 eV). A barrier joins r²SCAN's Fermi level to the bulk's HSE06 band edges through the electrostatic potential in that middle, with spin–orbit coupling in the valence edge. It and the interface energy are means of the cell's two interfaces. The interface energy is against the bulk semiconductor and the strained contact, whose strain energy is the learned potential's, at the chemical potentials given, which are in the middle of any range that is left free, and against the pure element for any added atoms. That with no reservoir has each cell at the potentials that favour it least, of those that the two crystals allow. A relaxation has settled once its forces are under 0.12 eV/Å and the next step promises under 0.03 eV, or once they are under 0.35 eV/Å and two steps have gained under 0.03 eV.", "check_against_measurements": {"summary": "This method failed its comparison with measurements on such contacts. Against 47 published barriers of cleanly laid contacts on III–V crystals, nearly all pure metals and two on an antimony-covered face, it was 0.30 eV off (root mean square), and 0.19 eV too low on average. The difference between two contacts on one crystal was 0.22 eV off, which is worse than the 0.17 eV of predicting none, though the difference between two semiconductors under one metal did beat that. These compounds, the ordered alloys and interface energies are unchecked. So these values are this method's, and aren't known to be a real contact's.", "properties": {}}, "notes": ["arsenic's chemical potential is against its layers as r²SCAN relaxed them, which lie much further apart than in grey arsenic", "every interface is clean and at 0 K; the search lets the outer 3 to 4 Å of each crystal mix, which for a reactive metal can take up most or all of the contact, as that may be only 11 Å thick", "the search is short and can miss the lowest arrangement, and the barriers have no image lowering or band bending", "the k-mesh is shifted to leave out the zone's centre, so states at a band's very edge aren't sampled; a negative barrier means that the Fermi level lies in the band, and its size is rough", "VASP supplied the band edges' small steps from the k-mesh to the true extrema, and the spin–orbit shift"], "electron_barrier_eV": 0.37, "hole_barrier_eV": 0.85, "hse06_band_gap_eV": 1.23, "interface_energy_J_per_m2": 0.87, "interface_energy_with_no_reservoir_J_per_m2": 1.25, "values_are": "means over the cells", "cells_without_a_result": 0, "barrier_standard_error_eV": 0.1, "barrier_standard_error_is": "from the 0.14 eV by which such a contact's cells usually scatter", "chemical_potentials_against_the_elements_eV": {"Ga": -0.45, "As": -0.45, "V": -1.07, "Ir": -0.36}, "cells": [{"contact_face": "(100)", "contact_strains_percent": [5.2, -0.8], "area_angstrom2": 91.0, "formula": "As56Ga56Ir66V18", "electron_barrier_eV": 0.36, "hole_barrier_eV": 0.86, "interface_energy_J_per_m2": 0.81, "k_mesh": [6, 2, 1], "largest_force_eV_per_angstrom": 0.099, "relaxation_settled": true, "thickest_mixed_layer_angstrom": 0.0, "contact_atoms": 84, "contact_atoms_over_3.6_angstrom_from_the_semiconductors": 48, "structure_from_the_learned_potential": {"lattice_angstrom": [[0.0, 5.671, 0.0], [-16.039, 0.0, 0.0], [-2.017, 0.009, 41.26]], "species": ["Ir", "Ir", "Ir", "Ir", "Ir", "Ir", "V", "V", "V", "V", "V", "V", "Ir", "Ir", "Ir", "Ir", "Ir", "Ir", "Ir", "Ir", "Ir", "Ir", "Ir", "Ir", "As", "As", "Ga", "Ga", "Ga", "Ga", "As", "As", "As", "As", "As", "Ga", "Ga", "As", "Ga", "Ga", "Ga", "Ga", "Ga", "Ga", "As", "As", "As", "As", "Ga", "As", "Ga", "As", "Ga", "As", "Ga", "As", "Ga", "As", "Ga", "As", "Ga", "As", "Ga", "As", "Ga", "As", "Ga", "As", "Ga", "As", "Ga", "As", "Ga", "As", "Ga", "As", "Ga", "As", "Ga", "As", "Ga", "As", "Ga", "As", "Ga", "As", "Ga", "As", "Ga", "As", "Ga", "As", "Ga", "As", "Ga", "As", "Ga", "As", "Ga", "As", "Ga", "As", "Ga", "As", "As", "As", "As", "As", "Ga", "Ga", "Ga", "Ga", "Ga", "As", "As", "Ga", "Ga", "Ga", "As", "As", "Ga", "Ga", "As", "As", "As", "As", "Ga", "Ga", "As", "As", "Ga", "Ga", "Ga", "Ga", "As", "As", "Ir", "Ir", "Ir", "Ir", "Ir", "Ir", "Ir", "Ir", "Ir", "Ir", "Ir", "Ir", "V", "V", "V", "V", "V", "V", "Ir", "Ir", "Ir", "Ir", "Ir", "Ir", "Ir", "Ir", "Ir", "Ir", "Ir", "Ir", "Ir", "Ir", "Ir", "Ir", "Ir", "Ir", "V", "V", "V", "V", "V", "V", "Ir", "Ir", "Ir", "Ir", "Ir", "Ir", "Ir", "Ir", "Ir", "Ir", "Ir", "Ir", "Ir", "Ir", "Ir", "Ir", "Ir", "Ir"], "cartesian_positions_angstrom": [[-11.396, 4.799, -15.937], [-0.623, 4.794, -15.937], [-14.03, 1.997, -15.938], [-8.66, 1.972, -15.832], [-3.361, 1.975, -15.832], [-6.011, 4.771, -15.766], [-8.695, 4.712, -15.83], [-3.325, 4.711, -15.831], [-14.029, 4.694, -15.842], [-11.371, 1.88, -15.807], [-0.646, 1.887, -15.807], [-6.007, 1.892, -15.734], [-1.964, 0.487, -14.123], [-10.058, 0.489, -14.116], [-10.072, 3.376, -14.11], [-15.335, 0.531, -14.121], [-12.727, 0.528, -14.124], [-1.95, 3.378, -14.108], [-12.706, 3.349, -14.093], [-15.354, 3.348, -14.093], [-7.402, 0.501, -13.932], [-4.619, 0.5, -13.928], [-7.405, 3.342, -13.898], [-4.617, 3.345, -13.899], [-0.549, 4.789, -12.511], [-11.474, 4.789, -12.51], [-14.032, 1.997, -12.433], [-2.976, 1.951, -12.378], [-9.051, 1.956, -12.374], [-6.012, 1.919, -12.31], [-4.793, 4.756, -11.939], [-7.224, 4.755, -11.941], [-14.029, 1.295, -10.11], [-2.102, 1.478, -10.096], [-9.918, 1.476, -10.094], [-0.112, 5.649, -10.146], [-11.911, 5.646, -10.144], [-6.009, 1.496, -9.876], [-7.988, 5.724, -9.785], [-4.031, 5.726, -9.783], [-14.032, 2.796, -8.097], [-1.99, 2.822, -8.025], [-10.033, 2.822, -8.025], [-6.012, 2.908, -7.921], [-16.046, 4.246, -8.096], [-12.018, 4.244, -8.095], [-8.036, 4.215, -7.935], [-3.988, 4.214, -7.936], [-12.029, 0.0, -6.015], [-14.034, 1.418, -6.015], [-8.019, 0.0, -6.015], [-10.024, 1.418, -6.015], [-4.01, 0.0, -6.015], [-6.015, 1.418, -6.015], [0.0, 0.0, -6.015], [-2.005, 1.418, -6.015], [-10.024, 2.835, -4.01], [-12.029, 4.253, -4.01], [-6.015, 2.835, -4.01], [-8.019, 4.253, -4.01], [-2.005, 2.835, -4.01], [-4.01, 4.253, -4.01], [-14.034, 2.835, -4.01], [0.0, 4.253, -4.01], [-8.019, 0.0, -2.005], [-10.024, 1.418, -2.005], [-4.01, 0.0, -2.005], [-6.015, 1.418, -2.005], [0.0, 0.0, -2.005], [-2.005, 1.418, -2.005], [-12.029, 0.0, -2.005], [-14.034, 1.418, -2.005], [-6.015, 2.835, 0.0], [-8.019, 4.253, 0.0], [-2.005, 2.835, 0.0], [-4.01, 4.253, 0.0], [-14.034, 2.835, 0.0], [0.0, 4.253, 0.0], [-10.024, 2.835, 0.0], [-12.029, 4.253, 0.0], [-4.01, 0.0, 2.005], [-6.015, 1.418, 2.005], [0.0, 0.0, 2.005], [-2.005, 1.418, 2.005], [-12.029, 0.0, 2.005], [-14.034, 1.418, 2.005], [-8.019, 0.0, 2.005], [-10.024, 1.418, 2.005], [-2.005, 2.835, 4.01], [-4.01, 4.253, 4.01], [-14.034, 2.835, 4.01], [0.0, 4.253, 4.01], [-10.024, 2.835, 4.01], [-12.029, 4.253, 4.01], [-6.015, 2.835, 4.01], [-8.019, 4.253, 4.01], [0.0, 0.0, 6.015], [-2.005, 1.418, 6.015], [-12.029, 0.0, 6.015], [-14.034, 1.418, 6.015], [-8.019, 0.0, 6.015], [-10.024, 1.418, 6.015], [-4.01, 0.0, 6.015], [-6.015, 1.418, 6.015], [-16.041, 4.239, 7.986], [-4.046, 4.25, 8.033], [-11.996, 4.249, 8.032], [-8.021, 4.262, 8.078], [-2.035, 2.872, 7.956], [-14.007, 2.872, 7.956], [-6.04, 2.804, 8.06], [-10.002, 2.804, 8.06], [-0.004, 5.748, 9.891], [-14.023, 1.4, 9.895], [-2.022, 1.403, 9.896], [-12.04, 5.662, 10.035], [-4.007, 5.667, 10.035], [-8.023, 5.633, 10.147], [-6.005, 1.398, 10.13], [-10.042, 1.397, 10.131], [-14.071, 2.885, 11.767], [-1.971, 2.889, 11.766], [-16.039, 4.342, 11.863], [-3.898, 4.312, 12.096], [-12.146, 4.309, 12.099], [-8.022, 4.119, 12.133], [-10.151, 2.814, 12.162], [-5.893, 2.816, 12.161], [-1.224, 1.927, 13.935], [-14.832, 1.928, 13.936], [-16.043, 4.76, 14.298], [-3.044, 4.792, 14.374], [-13.007, 4.793, 14.376], [-8.024, 4.839, 14.443], [-10.582, 1.957, 14.519], [-5.466, 1.958, 14.519], [-1.4, 0.511, 15.895], [-14.649, 0.512, 15.893], [-1.397, 3.343, 15.928], [-14.651, 3.342, 15.928], [-6.701, 0.518, 16.099], [-9.349, 0.517, 16.099], [-4.066, 0.544, 16.109], [-9.326, 3.37, 16.129], [-6.721, 3.37, 16.13], [-11.983, 0.544, 16.112], [-11.998, 3.328, 16.122], [-4.051, 3.329, 16.123], [-16.044, 4.734, 17.728], [-5.366, 4.724, 17.811], [-10.683, 4.721, 17.812], [-8.025, 1.866, 17.848], [-13.361, 1.882, 17.828], [-2.69, 1.881, 17.827], [-0.005, 1.938, 17.764], [-2.653, 4.816, 17.835], [-13.398, 4.815, 17.835], [-8.025, 4.838, 17.946], [-5.39, 1.966, 17.942], [-10.66, 1.968, 17.942], [-14.717, 0.55, 19.722], [-12.04, 3.387, 19.763], [-4.016, 0.551, 19.76], [-1.337, 3.378, 19.706], [-9.364, 0.549, 19.822], [-6.693, 3.394, 19.812], [-1.336, 0.551, 19.723], [-14.715, 3.378, 19.707], [-6.688, 0.548, 19.824], [-4.012, 3.386, 19.763], [-12.036, 0.552, 19.761], [-9.359, 3.395, 19.813], [-16.045, 4.691, 21.6], [-13.376, 1.86, 21.6], [-5.355, 4.696, 21.657], [-2.674, 1.86, 21.601], [-10.695, 4.695, 21.658], [-8.025, 1.856, 21.657], [-0.008, 1.988, 21.585], [-13.376, 4.822, 21.607], [-5.354, 1.986, 21.658], [-2.678, 4.822, 21.607], [-10.7, 1.987, 21.658], [-8.028, 4.824, 21.68], [-14.714, 0.562, 23.453], [-12.038, 3.389, 23.503], [-4.02, 0.552, 23.502], [-1.345, 3.384, 23.441], [-9.359, 0.545, 23.556], [-6.697, 3.387, 23.539], [-1.341, 0.561, 23.455], [-14.71, 3.387, 23.444], [-6.696, 0.545, 23.558], [-4.017, 3.389, 23.503], [-12.034, 0.553, 23.502], [-9.357, 3.388, 23.542]]}, "structure_relaxed_in_r2scan": {"lattice_angstrom": [[0.0, 5.671, 0.0], [-16.039, 0.0, 0.0], [-2.01, 0.001, 41.159]], "species": ["Ir", "Ir", "Ir", "Ir", "Ir", "Ir", "V", "V", "V", "V", "V", "V", "Ir", "Ir", "Ir", "Ir", "Ir", "Ir", "Ir", "Ir", "Ir", "Ir", "Ir", "Ir", "As", "As", "Ga", "Ga", "Ga", "Ga", "As", "As", "As", "As", "As", "Ga", "Ga", "As", "Ga", "Ga", "Ga", "Ga", "Ga", "Ga", "As", "As", "As", "As", "Ga", "As", "Ga", "As", "Ga", "As", "Ga", "As", "Ga", "As", "Ga", "As", "Ga", "As", "Ga", "As", "Ga", "As", "Ga", "As", "Ga", "As", "Ga", "As", "Ga", "As", "Ga", "As", "Ga", "As", "Ga", "As", "Ga", "As", "Ga", "As", "Ga", "As", "Ga", "As", "Ga", "As", "Ga", "As", "Ga", "As", "Ga", "As", "Ga", "As", "Ga", "As", "Ga", "As", "Ga", "As", "As", "As", "As", "As", "Ga", "Ga", "Ga", "Ga", "Ga", "As", "As", "Ga", "Ga", "Ga", "As", "As", "Ga", "Ga", "As", "As", "As", "As", "Ga", "Ga", "As", "As", "Ga", "Ga", "Ga", "Ga", "As", "As", "Ir", "Ir", "Ir", "Ir", "Ir", "Ir", "Ir", "Ir", "Ir", "Ir", "Ir", "Ir", "V", "V", "V", "V", "V", "V", "Ir", "Ir", "Ir", "Ir", "Ir", "Ir", "Ir", "Ir", "Ir", "Ir", "Ir", "Ir", "Ir", "Ir", "Ir", "Ir", "Ir", "Ir", "V", "V", "V", "V", "V", "V", "Ir", "Ir", "Ir", "Ir", "Ir", "Ir", "Ir", "Ir", "Ir", "Ir", "Ir", "Ir", "Ir", "Ir", "Ir", "Ir", "Ir", "Ir"], "cartesian_positions_angstrom": [[-11.396, 4.789, -15.919], [-0.631, 4.789, -15.919], [-14.033, 1.978, -15.898], [-8.675, 1.968, -15.794], [-3.352, 1.968, -15.794], [-6.014, 4.772, -15.756], [-8.716, 4.78, -15.754], [-3.311, 4.78, -15.754], [-14.033, 4.789, -15.759], [-11.387, 1.969, -15.731], [-0.64, 1.968, -15.731], [-6.014, 1.97, -15.741], [-1.947, 0.515, -14.102], [-10.08, 0.515, -14.102], [-10.08, 3.404, -14.086], [-15.352, 0.54, -14.11], [-12.713, 0.54, -14.11], [-1.947, 3.404, -14.086], [-12.712, 3.388, -14.082], [-15.354, 3.388, -14.082], [-7.401, 0.519, -13.908], [-4.626, 0.519, -13.908], [-7.404, 3.359, -13.878], [-4.623, 3.36, -13.878], [-0.551, 4.804, -12.484], [-11.476, 4.804, -12.484], [-14.033, 1.986, -12.454], [-2.925, 1.968, -12.368], [-9.102, 1.967, -12.368], [-6.014, 1.946, -12.31], [-4.786, 4.776, -11.929], [-7.242, 4.776, -11.929], [-14.034, 1.309, -10.11], [-2.101, 1.481, -10.07], [-9.927, 1.481, -10.07], [-0.11, 5.656, -10.142], [-11.917, 5.656, -10.142], [-6.014, 1.501, -9.883], [-7.997, 5.735, -9.766], [-4.031, 5.735, -9.766], [-14.034, 2.801, -8.106], [-1.987, 2.832, -8.022], [-10.041, 2.833, -8.022], [-6.014, 2.903, -7.929], [-16.045, 4.256, -8.088], [-12.022, 4.256, -8.088], [-8.035, 4.213, -7.927], [-3.993, 4.213, -7.927], [-12.029, 0.0, -6.015], [-14.034, 1.418, -6.015], [-8.019, 0.0, -6.015], [-10.024, 1.418, -6.015], [-4.01, 0.0, -6.015], [-6.015, 1.418, -6.015], [0.0, 0.0, -6.015], [-2.005, 1.418, -6.015], [-10.024, 2.835, -4.01], [-12.029, 4.253, -4.01], [-6.015, 2.835, -4.01], [-8.019, 4.253, -4.01], [-2.005, 2.835, -4.01], [-4.01, 4.253, -4.01], [-14.034, 2.835, -4.01], [0.0, 4.253, -4.01], [-8.019, 0.0, -2.005], [-10.024, 1.418, -2.005], [-4.01, 0.0, -2.005], [-6.015, 1.418, -2.005], [0.0, 0.0, -2.005], [-2.005, 1.418, -2.005], [-12.029, 0.0, -2.005], [-14.034, 1.418, -2.005], [-6.015, 2.835, 0.0], [-8.019, 4.253, 0.0], [-2.005, 2.835, 0.0], [-4.01, 4.253, 0.0], [-14.034, 2.835, 0.0], [0.0, 4.253, 0.0], [-10.024, 2.835, 0.0], [-12.029, 4.253, 0.0], [-4.01, 0.0, 2.005], [-6.015, 1.418, 2.005], [0.0, 0.0, 2.005], [-2.005, 1.418, 2.005], [-12.029, 0.0, 2.005], [-14.034, 1.418, 2.005], [-8.019, 0.0, 2.005], [-10.024, 1.418, 2.005], [-2.005, 2.835, 4.01], [-4.01, 4.253, 4.01], [-14.034, 2.835, 4.01], [0.0, 4.253, 4.01], [-10.024, 2.835, 4.01], [-12.029, 4.253, 4.01], [-6.015, 2.835, 4.01], [-8.019, 4.253, 4.01], [0.0, 0.0, 6.015], [-2.005, 1.418, 6.015], [-12.029, 0.0, 6.015], [-14.034, 1.418, 6.015], [-8.019, 0.0, 6.015], [-10.024, 1.418, 6.015], [-4.01, 0.0, 6.015], [-6.015, 1.418, 6.015], [-16.04, 4.24, 7.981], [-4.044, 4.253, 8.027], [-11.997, 4.253, 8.027], [-8.021, 4.272, 8.079], [-2.033, 2.876, 7.957], [-14.008, 2.876, 7.957], [-6.04, 2.808, 8.068], [-10.001, 2.808, 8.068], [-0.002, 5.743, 9.895], [-14.027, 1.404, 9.887], [-2.016, 1.404, 9.886], [-12.036, 5.676, 10.03], [-4.007, 5.676, 10.03], [-8.022, 5.641, 10.161], [-6.005, 1.408, 10.128], [-10.038, 1.408, 10.128], [-14.071, 2.896, 11.754], [-1.973, 2.896, 11.753], [-16.042, 4.352, 11.871], [-3.9, 4.317, 12.074], [-12.144, 4.318, 12.074], [-8.022, 4.134, 12.136], [-10.151, 2.83, 12.162], [-5.894, 2.83, 12.162], [-1.231, 1.943, 13.928], [-14.815, 1.943, 13.929], [-16.043, 4.783, 14.308], [-3.091, 4.802, 14.374], [-12.956, 4.802, 14.374], [-8.023, 4.822, 14.47], [-10.582, 1.973, 14.497], [-5.464, 1.973, 14.497], [-1.394, 0.527, 15.881], [-14.653, 0.526, 15.881], [-1.391, 3.357, 15.91], [-14.655, 3.357, 15.91], [-6.702, 0.555, 16.093], [-9.345, 0.555, 16.092], [-4.069, 0.57, 16.093], [-9.343, 3.377, 16.123], [-6.704, 3.377, 16.123], [-11.977, 0.57, 16.093], [-11.977, 3.353, 16.113], [-4.07, 3.353, 16.113], [-16.043, 4.807, 17.745], [-5.377, 4.808, 17.742], [-10.67, 4.808, 17.741], [-8.024, 1.953, 17.771], [-13.342, 1.945, 17.761], [-2.705, 1.944, 17.761], [-0.004, 1.939, 17.76], [-2.662, 4.807, 17.8], [-13.384, 4.807, 17.8], [-8.024, 4.816, 17.908], [-5.384, 1.953, 17.928], [-10.663, 1.953, 17.928], [-14.712, 0.529, 19.675], [-12.04, 3.368, 19.739], [-4.006, 0.546, 19.74], [-1.333, 3.38, 19.662], [-9.356, 0.531, 19.798], [-6.691, 3.389, 19.791], [-1.334, 0.528, 19.676], [-14.713, 3.379, 19.662], [-6.69, 0.529, 19.798], [-4.006, 3.367, 19.74], [-12.04, 0.545, 19.741], [-9.355, 3.387, 19.791], [-16.043, 4.791, 21.56], [-13.37, 1.96, 21.565], [-5.35, 4.794, 21.602], [-2.676, 1.96, 21.566], [-10.697, 4.794, 21.601], [-8.023, 1.957, 21.608], [-0.004, 1.956, 21.525], [-13.373, 4.792, 21.564], [-5.351, 1.958, 21.602], [-2.674, 4.792, 21.564], [-10.696, 1.957, 21.602], [-8.023, 4.79, 21.642], [-14.711, 0.553, 23.376], [-12.026, 3.382, 23.427], [-4.02, 0.531, 23.427], [-1.336, 3.365, 23.37], [-9.353, 0.545, 23.503], [-6.692, 3.363, 23.491], [-1.336, 0.554, 23.376], [-14.71, 3.364, 23.371], [-6.694, 0.544, 23.504], [-4.02, 3.382, 23.427], [-12.027, 0.53, 23.428], [-9.354, 3.362, 23.492]]}}, {"contact_face": "(100)", "contact_strains_percent": [5.2, -0.8], "area_angstrom2": 90.9, "formula": "As60Ga60Ir66V18", "electron_barrier_eV": 0.38, "hole_barrier_eV": 0.85, "interface_energy_J_per_m2": 0.93, "rough_electron_barriers_at_the_semiconductors_upper_and_lower_faces_from_the_field_in_its_middle_eV": [0.49, 0.27], "k_mesh": [4, 2, 1], "largest_force_eV_per_angstrom": 0.082, "relaxation_settled": true, "thickest_mixed_layer_angstrom": 0.0, "contact_atoms": 84, "contact_atoms_over_3.6_angstrom_from_the_semiconductors": 48, "structure_from_the_learned_potential": {"lattice_angstrom": [[8.019, 0.0, 0.0], [0.0, 11.341, 0.0], [-2.611, 0.493, 43.255]], "species": ["Ir", "Ir", "Ir", "Ir", "Ir", "Ir", "V", "V", "V", "V", "V", "V", "Ir", "Ir", "Ir", "Ir", "Ir", "Ir", "Ir", "Ir", "Ir", "Ir", "Ir", "Ir", "As", "As", "As", "As", "Ga", "Ga", "Ga", "Ga", "Ga", "Ga", "As", "As", "As", "As", "Ga", "Ga", "As", "As", "Ga", "Ga", "As", "As", "Ga", "Ga", "Ga", "Ga", "Ga", "Ga", "As", "As", "As", "As", "Ga", "As", "Ga", "As", "Ga", "As", "Ga", "As", "Ga", "As", "Ga", "As", "Ga", "As", "Ga", "As", "Ga", "As", "Ga", "As", "Ga", "As", "Ga", "As", "Ga", "As", "Ga", "As", "Ga", "As", "Ga", "As", "Ga", "As", "Ga", "As", "Ga", "As", "Ga", "As", "Ga", "As", "Ga", "As", "Ga", "As", "Ga", "As", "Ga", "As", "Ga", "As", "Ga", "As", "Ga", "As", "As", "As", "As", "As", "Ga", "Ga", "Ga", "Ga", "Ga", "Ga", "As", "As", "Ga", "Ga", "As", "As", "As", "As", "Ga", "Ga", "As", "As", "Ga", "Ga", "Ga", "Ga", "As", "As", "Ga", "Ga", "As", "As", "Ir", "Ir", "Ir", "Ir", "Ir", "Ir", "Ir", "Ir", "Ir", "Ir", "Ir", "Ir", "V", "V", "V", "V", "V", "V", "Ir", "Ir", "Ir", "Ir", "Ir", "Ir", "Ir", "Ir", "Ir", "Ir", "Ir", "Ir", "Ir", "Ir", "Ir", "Ir", "Ir", "Ir", "V", "V", "V", "V", "V", "V", "Ir", "Ir", "Ir", "Ir", "Ir", "Ir", "Ir", "Ir", "Ir", "Ir", "Ir", "Ir", "Ir", "Ir", "Ir", "Ir", "Ir", "Ir"], "cartesian_positions_angstrom": [[7.572, 7.687, -17.886], [3.562, 7.687, -17.886], [7.656, 11.534, -17.785], [3.646, 11.534, -17.785], [7.645, 3.855, -17.785], [3.636, 3.855, -17.785], [5.652, 5.804, -17.782], [1.642, 5.804, -17.782], [5.655, 9.573, -17.778], [1.645, 9.573, -17.778], [1.663, 2.017, -17.776], [5.672, 2.017, -17.777], [3.635, 9.543, -16.079], [7.645, 9.543, -16.079], [3.626, 5.836, -16.068], [7.636, 5.836, -16.068], [1.593, 7.692, -16.068], [5.603, 7.692, -16.068], [5.648, 3.926, -15.962], [1.638, 3.926, -15.962], [5.658, 11.443, -15.958], [1.649, 11.443, -15.958], [3.659, 2.019, -15.726], [7.668, 2.019, -15.726], [3.422, 7.684, -14.43], [7.432, 7.684, -14.43], [5.688, 1.993, -14.288], [1.678, 1.993, -14.288], [7.691, 4.259, -14.281], [3.682, 4.259, -14.281], [3.72, 11.131, -14.255], [7.729, 11.131, -14.255], [6.295, 8.618, -12.195], [2.286, 8.618, -12.195], [4.229, 10.102, -12.068], [0.219, 10.102, -12.068], [7.847, 4.099, -11.894], [3.838, 4.099, -11.894], [5.837, 2.715, -11.821], [1.827, 2.715, -11.821], [2.004, 7.158, -10.172], [6.014, 7.158, -10.172], [8.0, 5.748, -10.062], [3.99, 5.748, -10.062], [2.008, 1.318, -9.886], [6.018, 1.318, -9.886], [4.029, 11.288, -9.94], [0.019, 11.288, -9.94], [6.002, 8.465, -8.043], [1.992, 8.465, -8.043], [6.034, 2.873, -7.987], [2.024, 2.873, -7.987], [4.028, 4.298, -8.055], [0.018, 4.298, -8.055], [8.006, 9.861, -7.988], [3.996, 9.861, -7.988], [0.0, 0.0, -6.015], [6.015, 7.088, -6.015], [0.0, 5.671, -6.015], [6.015, 1.418, -6.015], [4.01, 0.0, -6.015], [2.005, 7.088, -6.015], [4.01, 5.671, -6.015], [2.005, 1.418, -6.015], [2.005, 2.835, -4.01], [0.0, 9.924, -4.01], [2.005, 8.506, -4.01], [0.0, 4.253, -4.01], [6.015, 2.835, -4.01], [4.01, 9.924, -4.01], [6.015, 8.506, -4.01], [4.01, 4.253, -4.01], [4.01, 5.671, -2.005], [2.005, 1.418, -2.005], [4.01, 11.341, -2.005], [2.005, 7.088, -2.005], [8.019, 5.671, -2.005], [6.015, 1.418, -2.005], [8.019, 11.341, -2.005], [6.015, 7.088, -2.005], [6.015, 8.506, 0.0], [4.01, 4.253, 0.0], [6.015, 2.835, 0.0], [4.01, 9.924, 0.0], [2.005, 8.506, 0.0], [0.0, 4.253, 0.0], [2.005, 2.835, 0.0], [0.0, 9.924, 0.0], [0.0, 0.0, 2.005], [6.015, 7.088, 2.005], [0.0, 5.671, 2.005], [6.015, 1.418, 2.005], [4.01, 0.0, 2.005], [2.005, 7.088, 2.005], [4.01, 5.671, 2.005], [2.005, 1.418, 2.005], [2.005, 2.835, 4.01], [0.0, 9.924, 4.01], [2.005, 8.506, 4.01], [0.0, 4.253, 4.01], [6.015, 2.835, 4.01], [4.01, 9.924, 4.01], [6.015, 8.506, 4.01], [4.01, 4.253, 4.01], [4.01, 5.671, 6.015], [2.005, 1.418, 6.015], [4.01, 0.0, 6.015], [2.005, 7.088, 6.015], [0.0, 5.671, 6.015], [6.015, 1.418, 6.015], [0.0, 0.0, 6.015], [6.015, 7.088, 6.015], [0.019, 9.883, 7.994], [4.029, 9.883, 7.994], [7.996, 4.276, 8.046], [3.986, 4.276, 8.046], [5.991, 2.86, 7.996], [1.981, 2.86, 7.996], [6.032, 8.471, 8.042], [2.022, 8.471, 8.042], [7.992, 11.353, 9.925], [3.982, 11.353, 9.925], [2.008, 1.399, 9.954], [6.017, 1.399, 9.954], [0.03, 5.664, 10.088], [4.04, 5.664, 10.088], [2.005, 7.075, 10.113], [6.014, 7.075, 10.113], [7.728, 9.964, 11.916], [3.719, 9.964, 11.916], [6.263, 2.788, 11.942], [2.253, 2.788, 11.942], [4.253, 4.188, 12.057], [0.244, 4.188, 12.057], [1.698, 8.574, 12.045], [5.707, 8.574, 12.045], [4.109, 11.143, 13.986], [0.099, 11.143, 13.986], [5.887, 1.445, 14.006], [1.877, 1.445, 14.006], [0.831, 4.485, 14.433], [4.84, 4.485, 14.433], [5.174, 8.102, 14.509], [1.164, 8.102, 14.509], [1.045, 2.513, 16.047], [5.055, 2.513, 16.047], [5.021, 10.071, 16.067], [1.011, 10.071, 16.067], [7.058, 8.177, 16.092], [3.048, 8.177, 16.092], [3.016, 0.624, 16.101], [7.026, 0.624, 16.101], [5.045, 6.284, 16.11], [1.036, 6.284, 16.11], [2.992, 4.421, 16.143], [7.002, 4.421, 16.143], [3.043, 2.531, 17.81], [7.052, 2.531, 17.81], [7.078, 10.067, 17.814], [3.068, 10.067, 17.814], [3.059, 6.292, 17.828], [7.069, 6.292, 17.828], [0.986, 0.626, 17.898], [4.995, 0.626, 17.898], [0.965, 4.372, 17.925], [4.975, 4.372, 17.925], [5.059, 8.19, 17.923], [1.049, 8.19, 17.923], [1.006, 6.297, 19.804], [1.002, 2.509, 19.816], [1.008, 10.08, 19.804], [5.015, 6.297, 19.804], [5.011, 2.509, 19.816], [5.018, 10.08, 19.804], [7.031, 8.187, 19.814], [7.013, 4.402, 19.813], [7.022, 0.623, 19.804], [3.021, 8.187, 19.814], [3.003, 4.402, 19.813], [3.012, 0.623, 19.804], [7.068, 6.29, 21.657], [7.068, 2.506, 21.653], [7.068, 10.076, 21.654], [3.058, 6.29, 21.657], [3.058, 2.506, 21.653], [3.059, 10.076, 21.654], [0.994, 8.187, 21.676], [0.994, 4.396, 21.675], [1.002, 0.626, 21.675], [5.004, 8.187, 21.676], [5.004, 4.396, 21.675], [5.011, 0.626, 21.675], [1.0, 6.27, 23.544], [1.001, 2.516, 23.547], [1.001, 10.1, 23.548], [5.009, 6.27, 23.544], [5.01, 2.516, 23.546], [5.011, 10.1, 23.549], [7.004, 8.185, 23.516], [7.022, 4.39, 23.559], [7.026, 0.64, 23.56], [2.994, 8.185, 23.516], [3.012, 4.39, 23.559], [3.016, 0.64, 23.56]]}, "structure_relaxed_in_r2scan": {"lattice_angstrom": [[8.019, 0.0, 0.0], [0.0, 11.341, 0.0], [-2.603, 0.485, 43.199]], "species": ["Ir", "Ir", "Ir", "Ir", "Ir", "Ir", "V", "V", "V", "V", "V", "V", "Ir", "Ir", "Ir", "Ir", "Ir", "Ir", "Ir", "Ir", "Ir", "Ir", "Ir", "Ir", "As", "As", "As", "As", "Ga", "Ga", "Ga", "Ga", "Ga", "Ga", "As", "As", "As", "As", "Ga", "Ga", "As", "As", "Ga", "Ga", "As", "As", "Ga", "Ga", "Ga", "Ga", "Ga", "Ga", "As", "As", "As", "As", "Ga", "As", "Ga", "As", "Ga", "As", "Ga", "As", "Ga", "As", "Ga", "As", "Ga", "As", "Ga", "As", "Ga", "As", "Ga", "As", "Ga", "As", "Ga", "As", "Ga", "As", "Ga", "As", "Ga", "As", "Ga", "As", "Ga", "As", "Ga", "As", "Ga", "As", "Ga", "As", "Ga", "As", "Ga", "As", "Ga", "As", "Ga", "As", "Ga", "As", "Ga", "As", "Ga", "As", "Ga", "As", "As", "As", "As", "As", "Ga", "Ga", "Ga", "Ga", "Ga", "Ga", "As", "As", "Ga", "Ga", "As", "As", "As", "As", "Ga", "Ga", "As", "As", "Ga", "Ga", "Ga", "Ga", "As", "As", "Ga", "Ga", "As", "As", "Ir", "Ir", "Ir", "Ir", "Ir", "Ir", "Ir", "Ir", "Ir", "Ir", "Ir", "Ir", "V", "V", "V", "V", "V", "V", "Ir", "Ir", "Ir", "Ir", "Ir", "Ir", "Ir", "Ir", "Ir", "Ir", "Ir", "Ir", "Ir", "Ir", "Ir", "Ir", "Ir", "Ir", "V", "V", "V", "V", "V", "V", "Ir", "Ir", "Ir", "Ir", "Ir", "Ir", "Ir", "Ir", "Ir", "Ir", "Ir", "Ir", "Ir", "Ir", "Ir", "Ir", "Ir", "Ir"], "cartesian_positions_angstrom": [[7.573, 7.694, -17.877], [3.563, 7.694, -17.877], [7.641, 11.542, -17.777], [3.631, 11.542, -17.777], [7.636, 3.854, -17.772], [3.626, 3.854, -17.772], [5.641, 5.808, -17.736], [1.631, 5.808, -17.736], [5.647, 9.591, -17.732], [1.638, 9.591, -17.732], [1.648, 2.024, -17.769], [5.658, 2.024, -17.769], [3.62, 9.554, -16.063], [7.63, 9.554, -16.063], [3.609, 5.844, -16.061], [7.618, 5.844, -16.061], [1.582, 7.702, -16.079], [5.592, 7.702, -16.079], [5.638, 3.933, -15.965], [1.628, 3.933, -15.965], [5.645, 11.448, -15.969], [1.635, 11.448, -15.969], [3.654, 2.021, -15.675], [7.664, 2.021, -15.675], [3.421, 7.697, -14.426], [7.431, 7.697, -14.426], [5.679, 2.003, -14.25], [1.67, 2.003, -14.25], [7.687, 4.28, -14.28], [3.677, 4.28, -14.28], [3.712, 11.136, -14.254], [7.722, 11.136, -14.254], [6.321, 8.62, -12.199], [2.311, 8.62, -12.199], [4.241, 10.12, -12.064], [0.231, 10.12, -12.064], [7.825, 4.089, -11.891], [3.815, 4.089, -11.891], [5.813, 2.708, -11.82], [1.804, 2.708, -11.82], [1.998, 7.155, -10.174], [6.008, 7.155, -10.174], [7.993, 5.74, -10.08], [3.984, 5.74, -10.08], [2.011, 1.318, -9.876], [6.021, 1.318, -9.876], [4.032, 11.288, -9.936], [0.022, 11.288, -9.936], [6.001, 8.461, -8.053], [1.992, 8.461, -8.053], [6.039, 2.877, -7.995], [2.029, 2.877, -7.995], [4.032, 4.304, -8.053], [0.022, 4.304, -8.053], [8.006, 9.858, -7.981], [3.996, 9.858, -7.981], [0.0, 0.0, -6.015], [6.015, 7.088, -6.015], [0.0, 5.671, -6.015], [6.015, 1.418, -6.015], [4.01, 0.0, -6.015], [2.005, 7.088, -6.015], [4.01, 5.671, -6.015], [2.005, 1.418, -6.015], [2.005, 2.835, -4.01], [0.0, 9.924, -4.01], [2.005, 8.506, -4.01], [0.0, 4.253, -4.01], [6.015, 2.835, -4.01], [4.01, 9.924, -4.01], [6.015, 8.506, -4.01], [4.01, 4.253, -4.01], [4.01, 5.671, -2.005], [2.005, 1.418, -2.005], [4.01, 11.341, -2.005], [2.005, 7.088, -2.005], [8.019, 5.671, -2.005], [6.015, 1.418, -2.005], [8.019, 11.341, -2.005], [6.015, 7.088, -2.005], [6.015, 8.506, 0.0], [4.01, 4.253, 0.0], [6.015, 2.835, 0.0], [4.01, 9.924, 0.0], [2.005, 8.506, 0.0], [0.0, 4.253, 0.0], [2.005, 2.835, 0.0], [0.0, 9.924, 0.0], [0.0, 0.0, 2.005], [6.015, 7.088, 2.005], [0.0, 5.671, 2.005], [6.015, 1.418, 2.005], [4.01, 0.0, 2.005], [2.005, 7.088, 2.005], [4.01, 5.671, 2.005], [2.005, 1.418, 2.005], [2.005, 2.835, 4.01], [0.0, 9.924, 4.01], [2.005, 8.506, 4.01], [0.0, 4.253, 4.01], [6.015, 2.835, 4.01], [4.01, 9.924, 4.01], [6.015, 8.506, 4.01], [4.01, 4.253, 4.01], [4.01, 5.671, 6.015], [2.005, 1.418, 6.015], [4.01, 0.0, 6.015], [2.005, 7.088, 6.015], [0.0, 5.671, 6.015], [6.015, 1.418, 6.015], [0.0, 0.0, 6.015], [6.015, 7.088, 6.015], [0.028, 9.884, 7.988], [4.038, 9.884, 7.988], [7.994, 4.284, 8.043], [3.984, 4.284, 8.043], [5.989, 2.867, 8.002], [1.98, 2.867, 8.002], [6.042, 8.474, 8.053], [2.032, 8.474, 8.053], [7.996, 11.356, 9.926], [3.986, 11.356, 9.926], [2.013, 1.406, 9.949], [6.023, 1.406, 9.949], [0.045, 5.669, 10.096], [4.055, 5.669, 10.096], [2.016, 7.083, 10.115], [6.026, 7.083, 10.115], [7.696, 9.979, 11.914], [3.686, 9.979, 11.914], [6.335, 2.794, 11.938], [2.325, 2.794, 11.938], [4.322, 4.2, 12.055], [0.312, 4.2, 12.055], [1.661, 8.574, 12.06], [5.671, 8.574, 12.06], [4.154, 11.14, 13.983], [0.144, 11.14, 13.983], [5.861, 1.488, 13.987], [1.851, 1.488, 13.987], [0.838, 4.512, 14.45], [4.848, 4.512, 14.45], [5.161, 8.099, 14.515], [1.151, 8.099, 14.515], [1.04, 2.512, 16.068], [5.05, 2.512, 16.068], [5.011, 10.069, 16.079], [1.001, 10.069, 16.079], [7.043, 8.178, 16.122], [3.033, 8.178, 16.122], [3.006, 0.621, 16.106], [7.016, 0.621, 16.106], [5.037, 6.296, 16.132], [1.027, 6.296, 16.132], [2.992, 4.42, 16.141], [7.002, 4.42, 16.141], [3.038, 2.532, 17.768], [7.048, 2.532, 17.768], [7.06, 10.067, 17.792], [3.05, 10.067, 17.792], [3.042, 6.292, 17.796], [7.052, 6.292, 17.796], [0.978, 0.621, 17.877], [4.988, 0.621, 17.877], [0.965, 4.385, 17.921], [4.975, 4.385, 17.921], [5.036, 8.196, 17.928], [1.026, 8.196, 17.928], [1.005, 6.296, 19.81], [1.004, 2.503, 19.808], [0.997, 10.081, 19.806], [5.014, 6.296, 19.81], [5.014, 2.503, 19.808], [5.006, 10.081, 19.806], [7.021, 8.186, 19.821], [7.013, 4.395, 19.807], [7.018, 0.616, 19.814], [3.011, 8.186, 19.821], [3.003, 4.395, 19.807], [3.009, 0.616, 19.814], [7.042, 6.286, 21.636], [7.047, 2.513, 21.619], [7.044, 10.079, 21.639], [3.032, 6.286, 21.636], [3.038, 2.513, 21.619], [3.034, 10.079, 21.639], [1.003, 8.182, 21.656], [1.0, 4.395, 21.645], [1.003, 0.627, 21.642], [5.013, 8.182, 21.656], [5.01, 4.395, 21.645], [5.013, 0.627, 21.642], [1.001, 6.268, 23.505], [0.999, 2.516, 23.516], [1.002, 10.097, 23.509], [5.01, 6.268, 23.505], [5.009, 2.516, 23.516], [5.012, 10.097, 23.509], [7.003, 8.184, 23.484], [7.021, 4.38, 23.52], [7.025, 0.641, 23.519], [2.994, 8.184, 23.484], [3.011, 4.38, 23.52], [3.015, 0.641, 23.519]]}}], "notes_on_the_results": {"notes": ["the search could add or remove atoms at the chemical potentials given, as if from a reservoir, and the interface energy includes what that gained; had the two crystals been their only source, with pure elements left over, the same cells would give 1.25 J/m², or less if those elements reacted in turn", "the calculated gap is 0.2 to 0.4 eV narrower than the measured one"]}, "run_times": ["structure search with the learned potential PET-MAD, 5 runs (98 to 204 atoms): 365 to 1,278 s each on 16 vCPUs (AMD EPYC, Intel Xeon).", "r²SCAN relaxation in our DFT code, 2 runs (196 to 204 atoms): 444 to 843 s each on 60 vCPUs (Intel Xeon).", "r²SCAN single point in our DFT code (196 atoms): 2,046 s on 60 vCPUs (Intel Xeon).", "r²SCAN single point in our DFT code (204 atoms): 332 s on 60 vCPUs (AMD EPYC)."]}